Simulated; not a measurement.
{"formula": "Cs3KI4", "space_group": "Cmmm", "property": "refractive index and optical absorption", "method": {"name": "r²SCAN with spin–orbit coupling, by independent particles, with the shift that would give HSE06's gap without the coupling, and without excitons, local fields or phonons", "program": "dft", "known_error": "In our tests it missed 15 measured gaps of compounds of Tl, Pb or Bi by 0.4 eV on average, mostly too low, and eight refractive indices were 4% too high."}, "notes": ["Each transition is smeared by 0.1 eV, which limits how well an onset is placed.", "The onsets rest on HSE06's gap, which is too narrow in such halides, and leave out excitons, which lower a real edge and so take back part of that error. In our tests on five, that gap lay from 1.5 eV under the measured edge of absorption to 0.3 above it.", "The remaining notes are on the crystal's structure and ground state.", "The gap of a halide in r²SCAN+rVV10 is typically 25 to 35% too narrow, by our tests.", "With spin–orbit coupling a gap in r²SCAN+rVV10 is usually too narrow, so it needn't be nearer the real one than the gap without."], "values": {"refractive_index_at_long_wavelengths": 1.71, "electronic_permittivity": 2.91, "refractive_index_at_589_nm": 1.74, "refractive_index_at_589_nm_by_polarisation": {"along a": 1.75, "along b": 1.74, "along c": 1.74}, "birefringence_at_long_wavelengths": 0.002, "birefringence_at_589_nm": 0.002, "abbe_number": 26, "onset_of_direct_absorption_at_1_per_μm_eV": 4.63, "onset_above_band_gap_eV": 0.04, "onset_of_direct_absorption_at_10_per_μm_eV": 5.27, "direct_absorption_at_589_nm_per_μm": 0, "efficiency_of_an_ideal_solar_cell_0.5_μm_thick_by_direct_absorption_percent": 0.0}, "structure": {"cell": {"a": 10.665, "b": 15.038, "c": 5.305}, "sites": [["Cs", "2a", 0, 0, 0], ["Cs", "4f", 0.25, 0.25, 0.5], ["K", "2b", 0.5, 0, 0], ["I", "4h", 0.2672, 0, 0.5], ["I", "4i", 0, 0.2596, 0]], "relaxed_in": "r²SCAN+rVV10", "starting_structure": "a calculated one from the Alexandria database"}, "ground_state": {"method": "r²SCAN+rVV10", "program": "dft", "energy_above_hull_meV_per_atom": 43, "magnetic_order": "none"}, "notes_on_the_results": {"notes": ["Every transition is moved up by 0.41 eV, which without the coupling would make the least direct gap 4.91 eV, as in HSE06. The coupling narrows r²SCAN's least direct gap by 0.31 eV, to 4.19 eV, which the shift makes 4.60 eV. It narrows r²SCAN's band gap by 0.31 eV, and the same change turns the 4.91 eV in HSE06 into 4.60 eV.", "Up to 12 eV, the mean ε₂, smoothed by 0.1 eV, has peaks of 3.7 at 6.8 eV and 4.5 at 8.2 eV.", "Without the coupling, by the same functional and shift, absorption would reach 1 per μm at 4.92 eV, which is 0.01 eV above its band gap of 4.91 eV; the index at 589 nm would be 1.74; the Abbe number would be 26.9; a film's efficiency would be 0.0%."]}, "run_times": {"this_property": ["r²SCAN single point, 2 runs (8 atoms): 10 s (32 k-points) and 16 s (96 k-points) on 4 vCPUs (Intel Xeon).", "r²SCAN single point with band energies, 2 runs (8 atoms, 32 k-points): 12 s (bands at 4 k-points) and 19 s (bands at 48 k-points) on 4 vCPUs (Intel Xeon).", "HSE06 single point with band energies (8 atoms, 12 k-points, bands at 4 k-points): 20 s on 16 vCPUs (Intel Xeon).", "r²SCAN+SOC single point with band energies (8 atoms, 32 k-points, with a search for the band edges over many further k-points): 23 s on 16 vCPUs (Intel Xeon).", "r²SCAN+SOC single point with independent-particle optics (8 atoms, 54 k-points, 1,458-point k-mesh for the optics, 242 bands): 15 min on 16 vCPUs (Intel Xeon).", "r²SCAN single point with independent-particle optics (8 atoms, 54 k-points, 1,458-point k-mesh for the optics, 121 bands): 87 s on 16 vCPUs (Intel Xeon).", "r²SCAN single point with independent-particle optics (8 atoms, 54 k-points, 121 bands, k·p interpolation between the k-points): 65 s on 4 vCPUs (Intel Xeon).", "Together these used 4.8 vCPU-hours."]}}